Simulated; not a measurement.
{"formula": "AuTlSb", "space_group": "Pna2_1", "property": "band gap", "method": {"name": "HSE06, without phonons or spin–orbit coupling, but for the values that name the coupling", "program": "dft", "known_error": "In our tests HSE06 closed several narrow gaps, of up to 0.3 eV, and an optical one of 0.75 eV. A zero can also be false where the real crystal has a lower symmetry."}, "structure": {"cell": {"a": 6.598, "b": 14.489, "c": 6.574}, "sites": [["Au", "4a", 0.0367, 0.1093, 0], ["Au", "4a", 0.0381, 0.3591, 0.4772], ["Tl", "4a", 0.0794, 0.7041, 0.386], ["Tl", "4a", 0.1238, 0.4657, 0.1119], ["Sb", "4a", 0.1045, 0.9281, 0.1192], ["Sb", "4a", 0.1531, 0.1812, 0.3657]], "relaxed_in": "r²SCAN+rVV10", "starting_structure": "a calculated one from the Materials Project"}, "values": {"band_gap_eV": 0.0, "band_gap_with_spin_orbit_eV": 0.0}, "ground_state": {"method": "r²SCAN+rVV10", "program": "dft", "energy_above_hull_meV_per_atom": 0, "band_gap_eV": 0.0, "band_gap_with_spin_orbit_eV": 0.0, "magnetic_order": "none"}, "notes_on_the_results": {"notes": ["When HSE06 is made self-consistent with spin–orbit coupling, there is still no gap."]}, "run_times": {"this_property": ["HSE06 single point with band energies (24 atoms, 24 k-points, bands at 6 k-points): 2.4 min on 32 vCPUs (Intel Xeon).", "r²SCAN+SOC single point with band energies (24 atoms, 48 k-points, with a search for the band edges over many further k-points): 2.3 min on 16 vCPUs (Intel Xeon).", "HSE06+SOC single point with band energies (24 atoms, 24 k-points, bands at 4 k-points): 44 min on 16 vCPUs (Intel Xeon).", "r²SCAN single point (24 atoms, 18 k-points): 44 s on 4 vCPUs (Intel Xeon).", "r²SCAN single point (24 atoms, 168 k-points): 91 s on 16 vCPUs (Intel Xeon).", "r²SCAN single point with band energies (24 atoms, 72 k-points, bands at 99 k-points): 1.8 min on 16 vCPUs (Intel Xeon).", "Together these used 15 vCPU-hours."]}}